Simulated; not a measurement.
{"subject": "Diffusion of one Mo adatom on Cu(100) with Al in a quarter of its top layer", "series": ["Adatoms on Cu(100) with Al in a quarter of its top layer, in which the adatom changes", "Mo adatoms on Cu(100), with a solute in a quarter of its top layer, in which the solute changes"], "substrate": "The cell has Al₄Cu₇₆ and one adatom, in 10.07 × 10.07 Å at 90°, and is 22.6 Å high. It was cut from the fcc crystal (a = 3.561 Å in r²SCAN+rVV10), with close-packed rows along x, and its lowest 32 atoms are held. The added element's arrangement is a chosen model, p(2×2), and wasn't compared with others, such as mixed, clustered or misfitted ones. The clean slab was relaxed in each semilocal method, also from one random shake, which found nothing lower by over 0.02 eV. No other reconstruction was tried, whatever the real face does.", "method": {"r²SCAN+rVV10": "Plane-wave PAW in the DFT code, with a cutoff of 450 eV (the middle of a smooth one), 3 × 3 k-points centred on Γ, Gaussian smearing of 0.15 eV extrapolated to zero, and a dipole correction. Spin is collinear, with a free moment. Each site and saddle is converged to 0.03 eV/Å on DFT's own forces, and each saddle's DFT curvature along its path is negative or nearly zero, unless a doubt says otherwise. Forces had an SCF tolerance of 1e-6 eV an atom, which is looser than the default. Each energy had the default, and the program's search for lower electronic states.", "PBEsol": "Converged in the same way at its own lattice constant (+0.1%), with a cutoff of 420 eV. Its points began at r²SCAN+rVV10's, and it had no search of its own for other sites or paths.", "RPBE": "Converged in the same way at its own lattice constant (+3.2%), with a cutoff of 420 eV. Its points began at r²SCAN+rVV10's, and it had no search of its own for other sites or paths.", "search": "The learned potential PET-MAD-S v1.6.0 and then PET-OMat-S v1.0.0, corrected to this case's 37 r²SCAN+rVV10 points, proposed the structures. From 9 unlike places it found 1 site and traced 2 paths between sites, and 5 exchanges with one surface atom, of which DFT followed the lowest if it came within about 0.6 eV of the hops. Every energy here is DFT's, but which sites a saddle joins, and the stability of each point in other directions, rest on that corrected potential.", "left_out": "The energies have no zero-point or thermal part, and no spin–orbit coupling. The cell is neutral, and the surface has no defects but those named."}, "known_errors": ["No measurement on a strained, capped, alloyed or partly covered metal was compared. Against 87 measured barriers on flat faces, mostly of metals, r²SCAN+rVV10's median error is 26% (0.08 eV), more often too high than too low, which misses our mark of 20%. Between cases that share an adatom or a substrate and differ by over 0.1 eV, it has the right order in 169 of 186 pairs, with a mean error of 47% of the mean difference. The measurements have errors too, and those of different laboratories sometimes differ severalfold. On the 67 that all three have, the median errors are 25% in r²SCAN+rVV10, 26% in PBEsol and 19% in RPBE.", "Against 26 measured adsorption energies of metal atoms, nearly all on metals, r²SCAN+rVV10's median error is 26% (0.53 eV; always guessing the measured median gives 15%), and it binds too strongly in 21. That misses our mark of 10%.", "A harder search from other starts, begun on another potential, was made for 24 random cases of this sort. It changed none of 31 barriers by over 0.03 eV, and 2 more had a value in only one of the searches. Rearranged structures are only met by chance, and it met one over 0.1 eV below the usual search's lowest in 1 of those cases. In one its lowest site was 1.6 eV (20%) higher.", "In 15 random cases on flat metals, two more layers with a finer k-mesh and more vacuum changed barriers by a mean of 0.01 eV (2% of their mean size) and at most 0.03 eV, and adsorption energies by a mean of 0.04 eV (1% or less of their mean size) and at most 0.14 eV. In 1 case the larger cell gave no barrier. In one more the two cells' lowest sites were unlike structures, 2.8 eV apart.", "In 11 random cases on flat metals, a wider cell changed barriers by a mean of 0.01 eV (3% of their mean size) and at most 0.07 eV, and adsorption energies by a mean of 0.04 eV (1% of their mean size) and at most 0.11 eV. In one more the two cells' lowest sites were unlike structures, 1.1 eV apart."], "meanings": "An adsorption energy is from the clean slab and the free atom, and is negative where the atom binds. A barrier for hopping is the highest saddle on the lowest route that was found from the adatom's lowest site to a copy of it, less that site's energy. A structure counts as rearranged, and not as a site, if an atom of the slab has left its place, or if the adatom lies over 2 Å below where it would touch the slab from above (by covalent radii).", "energies_eV": {"barrier for hopping, in the easiest direction": {"r²SCAN+rVV10": 0.496, "PBEsol": 0.664, "RPBE": 0.477}, "adsorption energy": {"r²SCAN+rVV10": -2.707, "PBEsol": -3.22, "RPBE": -2.331}}, "not_found": ["The barrier for exchange with a surface atom isn't given in r²SCAN+rVV10, PBEsol and RPBE, as r²SCAN+rVV10's lowest route slides a whole endless row of the surface, which only so small a cell allows. That route's top lies 0.49, 0.38 and 0.46 eV above the site."], "agreement_between_methods": ["The barrier for hopping spans 0.187 eV among these 3 methods, or 34% of their mean size.", "The adsorption energy spans 0.889 eV among these 3 methods, or 32% of their mean size.", "They agree on the sign of each energy that more than one of them gives."], "rates_per_second": {"about": "At 25, 100, 250 and 400 °C, for crossing one copy of that saddle from the site that its barrier counts from, by transition-state theory with no tunnelling or recrossing. Every method takes r²SCAN+rVV10's prefactors, which treat the adatom alone, on a held slab, as a quantum harmonic oscillator. The prefactors haven't been checked against measurements, and an error of 0.1 eV in a barrier changes a rate 49-fold at 25 °C and 5.6-fold at 400 °C.", "hopping, in the easiest direction": {"prefactor": "2.8e12, 2.8e12, 2.8e12, 2.8e12 (from vibrations of 2.4, 2.8 and 3.9 THz at the site, and 2.3 and 4.0 THz across the saddle)", "r²SCAN+rVV10": "1.2e4, 5.6e5, 4.7e7, 5.4e8", "PBEsol": "1.7e1, 3.0e3, 1.1e6, 3.0e7", "RPBE": "2.4e4, 1.0e6, 7.1e7, 7.5e8", "fastest_over_slowest": "1.4e3, 3.4e2, 63, 25"}}, "routes_in_r²SCAN+rVV10": {"barrier for hopping, in the easiest direction": "Routes of this height span the whole plane. On the corrected potential one of them has 2 moves, of 2.7 and 2.3 Å, and advances by (5.0, 0.0) Å."}, "sites_and_saddles_in_r²SCAN+rVV10": {"lowest site": {"place": "a fourfold hollow", "nearest_neighbours_A": "1 Cu at 2.58, 1 Cu at 2.62, 1 Cu at 2.63, 1 Al at 2.69", "height_over_the_clean_slab's_outermost_atom_A": 1.85, "most_displaced_atom_of_the_slab": "Cu, by 0.07 Å", "adatom's_Bader_charge_e": 0.11, "adatom's_Hirshfeld_moment_muB": 3.91, "cell's_moment_muB": 3.96, "change_in_the_work_function_eV": -0.61, "atoms_around_the_adatom_A": "Mo 0.00 0.00 0.00; Cu -1.20 -1.17 -1.96; Cu 1.36 -1.15 -1.92; Cu -1.17 1.39 -1.91; Al 1.40 1.42 -1.81; Cu 0.11 0.13 -3.72"}, "saddle of the hop": {"energy_over_the_lowest_site_eV": 0.496, "place": "0.3 Å from a bridge", "nearest_neighbours_A": "1 Cu at 2.48, 1 Al at 2.65", "height_over_the_clean_slab's_outermost_atom_A": 2.06, "most_displaced_atom_of_the_slab": "Cu, by 0.12 Å", "adatom's_Bader_charge_e": 0.06, "adatom's_Hirshfeld_moment_muB": 4.31, "cell's_moment_muB": 4.21, "change_in_the_work_function_eV": -0.67, "adatom's_rough_share_of_the_motion_along_the_path": 0.94, "atoms_around_the_adatom_A": "Mo 0.00 0.00 0.00; Cu 0.00 -0.99 -2.28; Al 0.00 1.63 -2.08; Cu -2.48 -0.97 -2.11; Cu 2.48 -0.97 -2.11; Cu 2.51 1.54 -2.11; Cu -2.51 1.54 -2.11; Al 0.00 -3.43 -2.05; Cu -1.27 0.32 -3.94; Cu 1.27 0.32 -3.94"}, "saddle of the exchange, whose barrier isn't given": {"nearest_neighbours_A": "1 Cu at 2.37, 1 Cu at 2.40", "height_over_the_clean_slab's_outermost_atom_A": 1.2, "most_displaced_atom_of_the_slab": "Cu, by 1.47 Å, with its neighbours 1 Cu at 2.36, 2 Cu at 2.39, 1 Cu at 2.46, 1 Cu at 2.52, 1 Al at 2.59, 1 Al at 2.63 Å", "adatom's_Bader_charge_e": 0.35, "adatom's_Hirshfeld_moment_muB": 3.39, "cell's_moment_muB": 3.92, "change_in_the_work_function_eV": -0.18, "adatom's_rough_share_of_the_motion_along_the_path": 0.51, "atoms_around_the_adatom_A": "Mo 0.00 0.00 0.00; Cu -0.18 1.96 -1.32; Cu -0.20 -2.08 -1.17; Cu 2.24 -1.30 -1.18; Al 2.32 1.37 -1.08; Cu 1.05 -0.01 -2.91; Cu -2.59 -1.28 -1.19; Al -2.63 1.38 -1.10; Cu -1.38 0.00 -2.92; Cu 1.28 3.79 -1.01; Cu 1.11 -2.59 -3.07"}, "end of the exchange": {"nearest_neighbours_A": "1 Cu at 2.51, 2 Cu at 2.55, 1 Cu at 2.61, 4 Cu at 2.64, 1 Cu at 2.71", "height_over_the_clean_slab's_outermost_atom_A": 0.1, "most_displaced_atom_of_the_slab": "Cu, by 2.54 Å, with its neighbours 1 Al at 2.42, 1 Cu at 2.43, 1 Cu at 2.44, 1 Mo at 2.51 Å", "place": "in the place of the atom that it pushed out", "adatom's_Bader_charge_e": 0.55, "adatom's_Hirshfeld_moment_muB": 1.56, "cell's_moment_muB": 1.73, "change_in_the_work_function_eV": -0.16, "atoms_around_the_adatom_A": "Mo 0.00 0.00 0.00; Cu 1.41 -1.40 1.53; Cu -2.54 -0.10 -0.19; Cu 0.11 2.54 -0.19; Cu -1.18 1.19 -2.00; Cu -1.16 -1.34 -1.96; Cu 0.12 -2.63 -0.13; Cu 1.34 1.16 -1.96; Cu 2.64 -0.11 -0.13; Cu 1.34 -1.34 -1.94; Al -2.36 2.36 -0.06; Al -2.35 -2.57 -0.05; Al 2.57 2.35 -0.05; Cu 0.10 -0.09 -3.76; Al 2.68 -2.68 -0.09"}}, "clean_surface": {"work_function_eV": {"r²SCAN+rVV10": 4.65, "PBEsol": 4.62, "RPBE": 4.35}, "top_layer's_d_band_centre_from_the_Fermi_level_eV": {"r²SCAN+rVV10": {"Cu": -2.74}}}, "free_atom": {"moment_muB": {"r²SCAN+rVV10": 6.0, "PBEsol": 6.0, "RPBE": 6.0}}, "run_times": ["r²SCAN+rVV10 relaxation of a bulk metal in the DFT code (1 atoms): 8 s on 8 vCPUs (AMD EPYC).", "r²SCAN+rVV10 relaxation of a clean slab (80 atoms): 361 s on 16 vCPUs (AMD EPYC).", "search for sites and paths on the learned potential PET-MAD-S v1.6.0 (81 atoms): 540 s on 8 vCPUs (AMD EPYC).", "r²SCAN+rVV10 single points that steer the search in the DFT code, 9 runs (81 atoms): 164 to 303 s each on 16 vCPUs (AMD EPYC, Intel Xeon).", "search for sites and paths on the learned potential PET-OMat-S v1.0.0, corrected to the DFT points so far, 7 runs (81 atoms): 180 to 356 s each on 8 vCPUs (AMD EPYC, Intel Xeon).", "r²SCAN+rVV10 points that settle a minimum, and its search for lower states, in the DFT code, 2 runs (81 atoms): 401 to 408 s each on 16 vCPUs (AMD EPYC).", "r²SCAN+rVV10 points that settle a saddle, and its search for lower states, in the DFT code, 3 runs (81 atoms): 471 to 680 s each on 16 vCPUs (AMD EPYC).", "r²SCAN+rVV10 single point of a clean slab, with the search for lower states, in the DFT code (80 atoms): 420 s on 16 vCPUs (AMD EPYC).", "r²SCAN+rVV10 states of a free atom in the DFT code (1 atoms): 25 s on 8 vCPUs (AMD EPYC).", "r²SCAN+rVV10 single points for the adatom's vibrations in the DFT code, 2 runs (81 atoms): 498 to 716 s each on 16 vCPUs (AMD EPYC, Intel Xeon).", "PBEsol relaxation of a bulk metal in the DFT code (1 atoms): 7 s on 8 vCPUs (AMD EPYC).", "PBEsol relaxation of a clean slab, 2 runs (80 atoms): 18 to 229 s each on 16 vCPUs (AMD EPYC).", "PBEsol single point of a clean slab, with the search for lower states, in the DFT code (80 atoms): 223 s on 16 vCPUs (AMD EPYC).", "PBEsol states of a free atom in the DFT code (1 atoms): 10 s on 8 vCPUs (AMD EPYC).", "PBEsol points that settle a minimum, and its search for lower states, in the DFT code (81 atoms): 558 s on 16 vCPUs (Intel Xeon).", "PBEsol points that settle a saddle, and its search for lower states, in the DFT code, 3 runs (81 atoms): 416 to 446 s each on 16 vCPUs (AMD EPYC, Intel Xeon).", "RPBE relaxation of a bulk metal in the DFT code (1 atoms): 6 s on 8 vCPUs (AMD EPYC).", "RPBE relaxation of a clean slab, 2 runs (80 atoms): 19 to 221 s each on 16 vCPUs (AMD EPYC).", "RPBE single point of a clean slab, with the search for lower states, in the DFT code (80 atoms): 242 s on 16 vCPUs (AMD EPYC).", "RPBE states of a free atom in the DFT code (1 atoms): 9 s on 8 vCPUs (AMD EPYC).", "RPBE points that settle a minimum, and its search for lower states, in the DFT code (81 atoms): 366 s on 16 vCPUs (AMD EPYC).", "RPBE points that settle a saddle, and its search for lower states, in the DFT code, 3 runs (81 atoms): 296 to 501 s each on 16 vCPUs (AMD EPYC).", "r²SCAN+rVV10 points that settle a saddle, and its search for lower states, in the DFT code (81 atoms): 49 s on one H100.", "r²SCAN+rVV10 single points that steer the search in the DFT code (81 atoms): 12 s on one H100.", "PBEsol points that settle a saddle, and its search for lower states, in the DFT code (81 atoms): 38 s on one H100.", "RPBE points that settle a saddle, and its search for lower states, in the DFT code (81 atoms): 39 s on one H100."]}